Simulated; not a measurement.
{"material": "amorphous Ho₁O₀.₉₁N₀.₃₉ on Si", "family": "amorphous insulators on silicon, germanium and other cubic channels", "design": {"channel": "Si", "host": "Ho", "guest": null, "share": 0.4, "nitrogen": 0.3}, "what": "one periodic stack of amorphous Ho₁O₀.₉₁N₀.₃₉ and Si(001), with two interfaces", "formula": "Ho49N23O55Si88", "method": "A stack is periodic, with two abrupt interfaces on Si(001), and has no native oxide, interlayer, hydrogen or fixed charge. The insulator has just enough extra anions to take the electrons of the faces' cut bonds. The insulator was melted and quenched between the faces by the learned potential PET-MAD, with every mass set to 25 u, under restraints that keep the channel whole, its back bonds free of anions, the anions apart and the film unpolarised. Then r²SCAN relaxed it for up to about eight steps at one k-point, with the channel's inner planes held, and lined up the two sides by the potentials at their atoms. The insulator's edges are medians over 6 cells of the glass alone, which PET-MAD quenched and r²SCAN relaxed. They are from PBE0 with 1/ε∞ of exact exchange, in one snapshot of PET-MAD's zero-point and 300 K vibrations. The channel's edges are HSE06's at r²SCAN's lattice, with the valence edge raised as spin–orbit coupling raises r²SCAN's. The code is our DFT code, but for the channel's lattice and spin–orbit shift and the glass's ε∞, which are VASP's.", "check_against_measurements": {"summary": "This method failed its check, against internal photoemission from one group on 12 channels and photoemission from seven groups on silicon. Between channels, a change in the insulator's conduction edge over the channel's valence edge was 0.68 eV off (root mean square), where 0.5 was allowed and predicting no change gives 0.70. A change of insulator was 0.69 eV off for electrons, against 0.64, and 0.87 for holes, against 0.92. Without silica, both were about twice as far off as predicting no change. Against internal photoemission, the conduction edges of insulators other than silica lay 0.5 eV too low on silicon, on average, and 0.5 eV too high on germanium. Barriers for holes were 0.7 eV too high on average, and Al₂O₃'s and HfO₂'s on silicon 0.9 to 2.3 eV too high. Nine of the alloy channels weren't compared, SiGe among them. The channel's gap, which the barrier for electrons subtracts, is unchecked, as are the density, the permittivity and the bonds.", "properties": {}}, "known_limit": "Where our DFT code holds a lanthanide's 4f shell in the core, it uses pslibrary's PAW files with an added f projector. That projector was set by agreement with VASP, so a repeat in VASP isn't wholly independent.", "caveats": ["The potential feels no long-range field, and it sets where the ions near the interface end up, and so the interface's dipole. Melting eight pairs again in r²SCAN moved their mean barriers by up to 0.7 eV, and the standard errors leave that out.", "A stack has a gap if r²SCAN gives it over 0.3 eV at its one k-point. The others are averaged in, and the mean is unsound if they are the majority.", "The learned potential treated Ho as Y. DFT has Ho with its 4f shell in the core, so the edges leave out any 4f levels.", "By our own rule, a cell is partly crystallised if its cations' strongest Bragg peak is over half a perfect crystal's. Glassy ones have 0.15 to 0.4 of it, and some lie between.", "The hybrid's gaps of these glasses can miss those of real films by about 2 eV either way. Silica's is 9.9 eV against a measured 8.9 (Afanas'ev and Stesmans, 2000)."], "this_stack": {"electron_barrier_ev": 0.693, "hole_barrier_ev": 1.62, "r2scan_gap_at_one_k_point_ev": 1.163}, "mean_of_all_stacks": {"electron_barrier_ev": 0.949, "hole_barrier_ev": 1.363, "percent_with_a_gap": 80.0}, "partly_crystallised": false, "strongest_bragg_peak_of_the_cations": 0.264, "mean_atom_of_the_channel_faces": {"bonds_to_insulator_anions": 2.0, "bonds_to_insulator_cations": 0.0, "bonds_along_the_face": 0.0, "share_with_under_four_bonds": 0.0}, "largest_force_left_ev_angstrom": 0.118, "quench_ps": 13.8, "structure_from_learned_potential": {"lattice_angstrom": [[10.88, 0.0, 0.0], [0.0, 10.88, 0.0], [0.0, 0.0, 32.199]], "sites_fractional": [["Si", 0.0261, 0.0186, 0.4231], ["Si", 0.2183, 0.2204, 0.4257], ["Si", 0.9683, 0.4788, 0.4244], ["Si", 0.2681, 0.7743, 0.4208], ["Si", 0.4677, 0.9914, 0.4172], ["Si", 0.7663, 0.266, 0.4261], ["Si", 0.5211, 0.5213, 0.4232], ["Si", 0.7205, 0.7413, 0.432], ["Si", 0.1176, 0.3712, 0.384], ["Si", 0.3585, 0.1295, 0.3773], ["Si", 0.1244, 0.8774, 0.3789], ["Si", 0.3754, 0.6253, 0.3813], ["Si", 0.6253, 0.3735, 0.3823], ["Si", 0.8766, 0.1259, 0.3829], ["Si", 0.6227, 0.8772, 0.3827], ["Si", 0.8657, 0.631, 0.3845], ["Si", 0.9985, 0.2501, 0.3386], ["Si", 0.2467, 0.998, 0.3355], ["Si", 0.9966, 0.7471, 0.3394], ["Si", 0.2462, 0.4972, 0.3404], ["Si", 0.4989, 0.25, 0.3387], ["Si", 0.7501, 0.0005, 0.3399], ["Si", 0.501, 0.7507, 0.3385], ["Si", 0.7494, 0.5017, 0.3393], ["Si", 0.125, 0.125, 0.2956], ["Si", 0.375, 0.375, 0.2956], ["Si", 0.125, 0.625, 0.2956], ["Si", 0.375, 0.875, 0.2956], ["Si", 0.625, 0.125, 0.2956], ["Si", 0.875, 0.375, 0.2956], ["Si", 0.625, 0.625, 0.2956], ["Si", 0.875, 0.875, 0.2956], ["Si", 0.0, 0.0, 0.2534], ["Si", 0.25, 0.25, 0.2534], ["Si", 0.0, 0.5, 0.2534], ["Si", 0.25, 0.75, 0.2534], ["Si", 0.5, 0.0, 0.2534], ["Si", 0.75, 0.25, 0.2534], ["Si", 0.5, 0.5, 0.2534], ["Si", 0.75, 0.75, 0.2534], ["Si", 0.125, 0.375, 0.2112], ["Si", 0.375, 0.125, 0.2112], ["Si", 0.125, 0.875, 0.2112], ["Si", 0.375, 0.625, 0.2112], ["Si", 0.625, 0.375, 0.2112], ["Si", 0.875, 0.125, 0.2112], ["Si", 0.625, 0.875, 0.2112], ["Si", 0.875, 0.625, 0.2112], ["Si", 0.0, 0.25, 0.1689], ["Si", 0.25, 0.0, 0.1689], ["Si", 0.0, 0.75, 0.1689], ["Si", 0.25, 0.5, 0.1689], ["Si", 0.5, 0.25, 0.1689], ["Si", 0.75, 0.0, 0.1689], ["Si", 0.5, 0.75, 0.1689], ["Si", 0.75, 0.5, 0.1689], ["Si", 0.125, 0.125, 0.1267], ["Si", 0.375, 0.375, 0.1267], ["Si", 0.125, 0.625, 0.1267], ["Si", 0.375, 0.875, 0.1267], ["Si", 0.625, 0.125, 0.1267], ["Si", 0.875, 0.375, 0.1267], ["Si", 0.625, 0.625, 0.1267], ["Si", 0.875, 0.875, 0.1267], ["Si", 0.9938, 0.0049, 0.0841], ["Si", 0.2469, 0.2549, 0.0826], ["Si", 0.0018, 0.4964, 0.0842], ["Si", 0.2537, 0.7437, 0.0848], ["Si", 0.5034, 0.9984, 0.0841], ["Si", 0.7523, 0.2461, 0.0835], ["Si", 0.4987, 0.5005, 0.0827], ["Si", 0.7486, 0.7511, 0.0824], ["Si", 0.1157, 0.3743, 0.0371], ["Si", 0.38, 0.1279, 0.044], ["Si", 0.1203, 0.8698, 0.048], ["Si", 0.3699, 0.6194, 0.0375], ["Si", 0.6264, 0.3721, 0.0427], ["Si", 0.871, 0.1234, 0.0371], ["Si", 0.6266, 0.8792, 0.0376], ["Si", 0.8723, 0.6159, 0.0428], ["Si", 0.9661, 0.2729, 0.9912], ["Si", 0.262, 0.9806, 0.0101], ["Si", 0.0131, 0.733, 0.0047], ["Si", 0.2093, 0.52, 0.9901], ["Si", 0.5203, 0.2322, 0.9994], ["Si", 0.7227, 0.0298, 0.9885], ["Si", 0.4703, 0.7789, 0.9975], ["Si", 0.7661, 0.4748, 0.9981], ["O", 0.2086, 0.7224, 0.4638], ["O", 0.4709, 0.7228, 0.6555], ["N", 0.3596, 0.8806, 0.9869], ["O", 0.1878, 0.0378, 0.9692], ["O", 0.4018, 0.4095, 0.8117], ["Ho", 0.731, 0.4316, 0.7438], ["Ho", 0.5911, 0.399, 0.8443], ["Ho", 0.475, 0.8901, 0.6908], ["O", 0.685, 0.4835, 0.5326], ["O", 0.6959, 0.9114, 0.7093], ["O", 0.4368, 0.3077, 0.9653], ["N", 0.622, 0.9504, 0.8195], ["Ho", 0.662, 0.0712, 0.7624], ["Ho", 0.994, 0.0021, 0.9416], ["N", 0.4788, 0.0942, 0.725], ["Ho", 0.6769, 0.755, 0.7657], ["O", 0.3204, 0.9971, 0.5354], ["Ho", 0.6542, 0.9932, 0.6004], ["N", 0.2055, 0.5638, 0.5569], ["O", 0.8973, 0.6347, 0.5399], ["N", 0.0468, 0.5761, 0.8551], ["O", 0.6029, 0.2245, 0.8818], ["O", 0.9293, 0.3571, 0.5788], ["Ho", 0.5334, 0.7088, 0.8644], ["O", 0.1139, 0.6377, 0.9843], ["O", 0.2379, 0.5641, 0.7286], ["O", 0.7088, 0.2076, 0.4688], ["N", 0.641, 0.5928, 0.8105], ["O", 0.5216, 0.7349, 0.9504], ["O", 0.6865, 0.5581, 0.9648], ["Ho", 0.8561, 0.2468, 0.8137], ["Ho", 0.139, 0.7594, 0.8412], ["Ho", 0.348, 0.9216, 0.7801], ["Ho", 0.5183, 0.2166, 0.6692], ["N", 0.6562, 0.2683, 0.7887], ["Ho", 0.2764, 0.4119, 0.6836], ["Ho", 0.2313, 0.095, 0.6908], ["O", 0.5718, 0.2065, 0.6018], ["Ho", 0.4154, 0.2584, 0.7657], ["O", 0.3264, 0.2199, 0.6471], ["N", 0.7105, 0.6221, 0.7121], ["Ho", 0.7841, 0.017, 0.4937], ["O", 0.4755, 0.7717, 0.7561], ["Ho", 0.7634, 0.2153, 0.9198], ["Ho", 0.4141, 0.5753, 0.7683], ["O", 0.6847, 0.4882, 0.6236], ["Ho", 0.9713, 0.1683, 0.5973], ["O", 0.819, 0.3942, 0.8691], ["Ho", 0.7401, 0.7607, 0.9538], ["O", 0.0667, 0.8401, 0.5364], ["N", 0.2472, 0.4669, 0.9423], ["Ho", 0.1809, 0.1097, 0.8501], ["Ho", 0.3699, 0.1241, 0.5848], ["O", 0.324, 0.0959, 0.8998], ["Ho", 0.2312, 0.3839, 0.5845], ["N", 0.0192, 0.2143, 0.9447], ["Ho", 0.9997, 0.2839, 0.718], ["Ho", 0.5602, 0.3973, 0.5796], ["O", 0.9429, 0.8037, 0.9666], ["Ho", 0.8828, 0.4506, 0.6383], ["O", 0.1115, 0.9168, 0.8927], ["N", 0.4626, 0.7035, 0.5358], ["O", 0.1943, 0.7469, 0.6313], ["O", 0.6276, 0.9735, 0.5346], ["Ho", 0.0107, 0.4087, 0.9023], ["O", 0.4019, 0.2989, 0.5445], ["O", 0.2985, 0.2827, 0.4618], ["Ho", 0.2869, 0.4793, 0.8674], ["Ho", 0.3233, 0.5891, 0.5014], ["O", 0.8616, 0.8026, 0.8111], ["Ho", 0.9887, 0.9052, 0.7691], ["O", 0.0846, 0.3891, 0.6584], ["O", 0.3785, 0.8744, 0.437], ["N", 0.4779, 0.4038, 0.7154], ["O", 0.7348, 0.7362, 0.8871], ["O", 0.2931, 0.6415, 0.8205], ["Ho", 0.4953, 0.0719, 0.8595], ["N", 0.266, 0.906, 0.716], ["O", 0.0037, 0.5376, 0.4694], ["Ho", 0.4592, 0.8929, 0.507], ["O", 0.0405, 0.1243, 0.6698], ["Ho", 0.5547, 0.5503, 0.6693], ["O", 0.9648, 0.944, 0.4627], ["N", 0.8593, 0.3761, 0.9711], ["N", 0.4801, 0.5272, 0.8881], ["O", 0.2171, 0.2603, 0.7319], ["O", 0.8135, 0.0741, 0.6274], ["Ho", 0.3599, 0.6741, 0.6007], ["Ho", 0.8735, 0.4457, 0.5203], ["Ho", 0.4784, 0.2614, 0.482], ["O", 0.0774, 0.7198, 0.7722], ["O", 0.9217, 0.083, 0.5375], ["N", 0.9306, 0.4085, 0.7723], ["O", 0.5043, 0.0587, 0.4609], ["Ho", 0.9801, 0.7423, 0.4858], ["O", 0.8648, 0.3741, 0.4431], ["Ho", 0.058, 0.6943, 0.5839], ["O", 0.717, 0.7988, 0.604], ["Ho", 0.1496, 0.746, 0.6973], ["Ho", 0.0956, 0.5274, 0.7838], ["N", 0.7767, 0.9798, 0.9399], ["Ho", 0.2421, 0.2445, 0.941], ["Ho", 0.6895, 0.6925, 0.5436], ["O", 0.9609, 0.8514, 0.7013], ["O", 0.1631, 0.1695, 0.573], ["N", 0.1276, 0.1116, 0.4478], ["Ho", 0.2964, 0.9102, 0.9217], ["O", 0.6209, 0.627, 0.4364], ["N", 0.8914, 0.1018, 0.7561], ["Ho", 0.4769, 0.5101, 0.9536], ["O", 0.3547, 0.1092, 0.8127], ["O", 0.4664, 0.4646, 0.4664], ["Ho", 0.7846, 0.9274, 0.8594], ["O", 0.1524, 0.9446, 0.8064], ["Ho", 0.1183, 0.0292, 0.5182], ["Ho", 0.8358, 0.6011, 0.8428], ["O", 0.4731, 0.0036, 0.6334], ["N", 0.1654, 0.3032, 0.8732], ["O", 0.8204, 0.3319, 0.6904], ["N", 0.3926, 0.4721, 0.6217], ["N", 0.6308, 0.1489, 0.9758], ["O", 0.8799, 0.1083, 0.8673], ["N", 0.7611, 0.7931, 0.4799], ["Ho", 0.7994, 0.7477, 0.6659], ["O", 0.3893, 0.8617, 0.864], ["Ho", 0.8726, 0.0297, 0.6889], ["O", 0.9446, 0.639, 0.6395]]}, "structure_after_r2scan": {"lattice_angstrom": [[10.88, 0.0, 0.0], [0.0, 10.88, 0.0], [0.0, 0.0, 32.199]], "sites_fractional": [["Si", 0.0303, 0.0186, 0.4245], ["Si", 0.2221, 0.2205, 0.4258], ["Si", 0.9675, 0.4808, 0.4256], ["Si", 0.2719, 0.7754, 0.4219], ["Si", 0.4711, 0.9921, 0.4177], ["Si", 0.7684, 0.2672, 0.4274], ["Si", 0.5256, 0.5231, 0.4248], ["Si", 0.726, 0.7417, 0.4323], ["Si", 0.118, 0.3724, 0.3854], ["Si", 0.3605, 0.1288, 0.3776], ["Si", 0.1262, 0.8768, 0.3798], ["Si", 0.3777, 0.6252, 0.3824], ["Si", 0.6263, 0.3736, 0.3833], ["Si", 0.8782, 0.1255, 0.3843], ["Si", 0.6251, 0.8774, 0.3834], ["Si", 0.8665, 0.631, 0.3847], ["Si", 0.9994, 0.2507, 0.3393], ["Si", 0.2473, 0.9978, 0.3357], ["Si", 0.9979, 0.7471, 0.3396], ["Si", 0.247, 0.4976, 0.3409], ["Si", 0.4996, 0.2504, 0.3389], ["Si", 0.7512, 0.0014, 0.3401], ["Si", 0.5019, 0.7513, 0.3389], ["Si", 0.7499, 0.5014, 0.3393], ["Si", 0.125, 0.125, 0.2956], ["Si", 0.375, 0.375, 0.2956], ["Si", 0.125, 0.625, 0.2956], ["Si", 0.375, 0.875, 0.2956], ["Si", 0.625, 0.125, 0.2956], ["Si", 0.875, 0.375, 0.2956], ["Si", 0.625, 0.625, 0.2956], ["Si", 0.875, 0.875, 0.2956], ["Si", 0.0, 0.0, 0.2534], ["Si", 0.25, 0.25, 0.2534], ["Si", 0.0, 0.5, 0.2534], ["Si", 0.25, 0.75, 0.2534], ["Si", 0.5, 0.0, 0.2534], ["Si", 0.75, 0.25, 0.2534], ["Si", 0.5, 0.5, 0.2534], ["Si", 0.75, 0.75, 0.2534], ["Si", 0.125, 0.375, 0.2112], ["Si", 0.375, 0.125, 0.2112], ["Si", 0.125, 0.875, 0.2112], ["Si", 0.375, 0.625, 0.2112], ["Si", 0.625, 0.375, 0.2112], ["Si", 0.875, 0.125, 0.2112], ["Si", 0.625, 0.875, 0.2112], ["Si", 0.875, 0.625, 0.2112], ["Si", 0.0, 0.25, 0.1689], ["Si", 0.25, 0.0, 0.1689], ["Si", 0.0, 0.75, 0.1689], ["Si", 0.25, 0.5, 0.1689], ["Si", 0.5, 0.25, 0.1689], ["Si", 0.75, 0.0, 0.1689], ["Si", 0.5, 0.75, 0.1689], ["Si", 0.75, 0.5, 0.1689], ["Si", 0.125, 0.125, 0.1267], ["Si", 0.375, 0.375, 0.1267], ["Si", 0.125, 0.625, 0.1267], ["Si", 0.375, 0.875, 0.1267], ["Si", 0.625, 0.125, 0.1267], ["Si", 0.875, 0.375, 0.1267], ["Si", 0.625, 0.625, 0.1267], ["Si", 0.875, 0.875, 0.1267], ["Si", 0.9953, 0.0039, 0.0837], ["Si", 0.2484, 0.2542, 0.0824], ["Si", 0.0024, 0.4975, 0.0839], ["Si", 0.2543, 0.7445, 0.0841], ["Si", 0.5037, 0.9989, 0.0837], ["Si", 0.7532, 0.246, 0.0833], ["Si", 0.4995, 0.5006, 0.0824], ["Si", 0.7498, 0.7508, 0.0823], ["Si", 0.1195, 0.3763, 0.0369], ["Si", 0.3828, 0.1304, 0.043], ["Si", 0.1244, 0.8737, 0.0465], ["Si", 0.3729, 0.6207, 0.0362], ["Si", 0.6296, 0.3744, 0.0423], ["Si", 0.8746, 0.1246, 0.0364], ["Si", 0.6296, 0.8797, 0.037], ["Si", 0.8757, 0.6199, 0.0418], ["Si", 0.9724, 0.2759, 0.9913], ["Si", 0.2681, 0.9826, 0.0081], ["Si", 0.0198, 0.7356, 0.0032], ["Si", 0.2143, 0.5207, 0.9898], ["Si", 0.5261, 0.2344, 0.9985], ["Si", 0.7285, 0.0306, 0.9885], ["Si", 0.4758, 0.7796, 0.9962], ["Si", 0.7706, 0.4766, 0.9974], ["O", 0.2139, 0.7244, 0.4657], ["O", 0.4714, 0.7239, 0.6587], ["N", 0.3652, 0.8809, 0.9855], ["O", 0.2, 0.0412, 0.966], ["O", 0.4108, 0.4106, 0.8116], ["Ho", 0.7471, 0.4367, 0.7465], ["Ho", 0.5963, 0.3997, 0.8443], ["Ho", 0.4856, 0.8998, 0.6889], ["O", 0.6971, 0.4992, 0.5409], ["O", 0.708, 0.9114, 0.7102], ["O", 0.4455, 0.3095, 0.9634], ["N", 0.6532, 0.9514, 0.8154], ["Ho", 0.6805, 0.0773, 0.7594], ["Ho", 0.0066, 0.009, 0.9392], ["N", 0.5059, 0.1131, 0.7183], ["Ho", 0.6749, 0.7562, 0.765], ["O", 0.3286, 0.005, 0.5345], ["Ho", 0.6602, 0.9941, 0.601], ["N", 0.2161, 0.5637, 0.5575], ["O", 0.906, 0.6433, 0.5407], ["N", 0.0554, 0.5703, 0.8553], ["O", 0.6192, 0.2232, 0.8795], ["O", 0.9311, 0.3611, 0.5821], ["Ho", 0.5522, 0.7084, 0.8679], ["O", 0.1173, 0.6367, 0.9832], ["O", 0.2451, 0.569, 0.7299], ["O", 0.7133, 0.2069, 0.4704], ["N", 0.6588, 0.5953, 0.8117], ["O", 0.53, 0.7369, 0.9493], ["O", 0.6899, 0.559, 0.9642], ["Ho", 0.8603, 0.2479, 0.8161], ["Ho", 0.1218, 0.7647, 0.8429], ["Ho", 0.352, 0.9133, 0.7804], ["Ho", 0.5375, 0.2495, 0.6668], ["N", 0.6661, 0.2734, 0.7884], ["Ho", 0.2788, 0.4188, 0.6846], ["Ho", 0.2476, 0.1059, 0.6899], ["O", 0.5732, 0.1982, 0.5998], ["Ho", 0.4345, 0.2612, 0.7638], ["O", 0.3388, 0.2308, 0.6462], ["N", 0.724, 0.6243, 0.7115], ["Ho", 0.7922, 0.0182, 0.4938], ["O", 0.4821, 0.7678, 0.7564], ["Ho", 0.7713, 0.2145, 0.9209], ["Ho", 0.4147, 0.575, 0.7693], ["O", 0.6719, 0.4248, 0.6369], ["Ho", 0.9775, 0.1712, 0.5963], ["O", 0.8315, 0.3949, 0.8699], ["Ho", 0.749, 0.7624, 0.9557], ["O", 0.0768, 0.8413, 0.539], ["N", 0.2517, 0.4674, 0.9416], ["Ho", 0.2056, 0.1118, 0.8483], ["Ho", 0.3783, 0.1223, 0.5864], ["O", 0.3433, 0.0997, 0.8971], ["Ho", 0.2543, 0.3827, 0.5824], ["N", 0.0296, 0.2178, 0.9454], ["Ho", 0.0102, 0.2842, 0.7222], ["Ho", 0.5687, 0.3968, 0.5808], ["O", 0.9529, 0.8064, 0.9643], ["Ho", 0.8853, 0.4451, 0.6432], ["O", 0.1305, 0.9242, 0.8914], ["N", 0.4688, 0.7108, 0.5374], ["O", 0.1977, 0.7344, 0.6339], ["O", 0.6413, 0.9631, 0.5356], ["Ho", 0.0242, 0.4049, 0.9023], ["O", 0.4107, 0.3029, 0.5455], ["O", 0.3035, 0.2826, 0.4621], ["Ho", 0.2926, 0.4842, 0.8661], ["Ho", 0.3334, 0.5966, 0.5028], ["O", 0.9222, 0.8145, 0.8265], ["Ho", 0.9993, 0.9108, 0.7709], ["O", 0.0797, 0.3988, 0.668], ["O", 0.382, 0.876, 0.4383], ["N", 0.4788, 0.4173, 0.7168], ["O", 0.7472, 0.7357, 0.8894], ["O", 0.2875, 0.6456, 0.8194], ["Ho", 0.5152, 0.0666, 0.8561], ["N", 0.2829, 0.9144, 0.7157], ["O", 0.0032, 0.5421, 0.4704], ["Ho", 0.4661, 0.8988, 0.5077], ["O", 0.0559, 0.1285, 0.6707], ["Ho", 0.5616, 0.5545, 0.6722], ["O", 0.9736, 0.9447, 0.4654], ["N", 0.8643, 0.3773, 0.971], ["N", 0.486, 0.5281, 0.8876], ["O", 0.2343, 0.2632, 0.7315], ["O", 0.8244, 0.0712, 0.6277], ["Ho", 0.3679, 0.6772, 0.6026], ["Ho", 0.8811, 0.4567, 0.524], ["Ho", 0.4799, 0.2621, 0.4825], ["O", 0.0774, 0.7229, 0.769], ["O", 0.9289, 0.0865, 0.5378], ["N", 0.9391, 0.4091, 0.7756], ["O", 0.5101, 0.0597, 0.4614], ["Ho", 0.9895, 0.7454, 0.4876], ["O", 0.8645, 0.3772, 0.4448], ["Ho", 0.0662, 0.6895, 0.5849], ["O", 0.7172, 0.7978, 0.6069], ["Ho", 0.1631, 0.7529, 0.6997], ["Ho", 0.1018, 0.5359, 0.7842], ["N", 0.785, 0.9818, 0.94], ["Ho", 0.2529, 0.2457, 0.9391], ["Ho", 0.695, 0.7071, 0.5435], ["O", 0.9756, 0.8561, 0.7009], ["O", 0.1696, 0.1719, 0.5739], ["N", 0.1326, 0.1118, 0.4484], ["Ho", 0.3142, 0.9163, 0.9197], ["O", 0.6244, 0.6289, 0.4392], ["N", 0.9023, 0.1024, 0.7569], ["Ho", 0.4805, 0.5112, 0.9532], ["O", 0.3755, 0.1031, 0.8092], ["O", 0.4729, 0.4656, 0.4686], ["Ho", 0.8009, 0.9296, 0.8625], ["O", 0.166, 0.9441, 0.8058], ["Ho", 0.1252, 0.0298, 0.5189], ["Ho", 0.8462, 0.5956, 0.847], ["O", 0.4711, 0.9866, 0.628], ["N", 0.1796, 0.3008, 0.8731], ["O", 0.8319, 0.3269, 0.6964], ["N", 0.405, 0.476, 0.6215], ["N", 0.6363, 0.1497, 0.9753], ["O", 0.89, 0.1107, 0.8699], ["N", 0.7706, 0.7952, 0.4796], ["Ho", 0.8114, 0.7543, 0.6675], ["O", 0.4268, 0.8712, 0.8658], ["Ho", 0.8909, 0.0335, 0.6888], ["O", 0.9363, 0.634, 0.6362]]}, "definitions": "The barrier for holes is the channel's valence edge less the insulator's, and that for electrons is the insulator's conduction edge less the channel's. By our own rule, the glass's valence edge passes over one filled level for every 20 anions, which in oxides usually puts it 0.2 to 0.7 eV under the highest, and with nitrogen can put it further. Its conduction edge passes over up to as many empty levels that are spread over fewer than ten atoms.", "run_times": ["r²SCAN and HSE06 on the channel's crystal in our DFT code (8 atoms): 26 s on 16 vCPUs (Intel Xeon).", "melt, quench and vibrations of the glass with PET-MAD, 6 runs (99 atoms): 2,277 to 2,701 s each on 4 vCPUs (AMD EPYC).", "r²SCAN relaxation of the glass in our DFT code, 6 runs (99 atoms): 150 to 256 s each on 16 vCPUs (AMD EPYC, Intel Xeon).", "levels of the glass in our DFT code, once with HSE06 and twice with dielectric-dependent PBE0, 6 runs (99 atoms): 302 to 2,046 s each on 16 vCPUs (AMD EPYC, Intel Xeon).", "melt and quench of the insulator on the channel with PET-MAD, 10 runs (215 atoms): 451 to 3,011 s each on 16 vCPUs (AMD EPYC, Intel Xeon).", "r²SCAN relaxation of the stack in our DFT code, 10 runs (215 atoms): 160 to 277 s each on 16 vCPUs (AMD EPYC, Intel Xeon)."]}